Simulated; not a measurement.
{"formula": "Rb3BiPu2O9", "space_group": "P3m1", "property": "band gap", "method": {"name": "HSE06, without phonons or spin–orbit coupling", "program": "dft", "known_error": "We have no test on such magnets, and in our tests on four magnetic dioxides of actinides HSE06 missed the measured gap by 0.3 eV on average."}, "notes": ["The least direct gap is taken within one spin.", "Spin–orbit coupling, which is left out, splits a partly filled f shell, and may change this gap markedly.", "The remaining notes are on the crystal's structure and ground state.", "A partly filled 5f shell has several states in r²SCAN, and a calculation can end in one that is up to 0.1 eV per atom above the lowest, with another gap and another ranking of the magnetic orders. An order of the 5f electrons can distort a crystal far more here than it really does: in our tests it strained a cubic one by 3.5%.", "r²SCAN puts the filled 5f levels of plutonium too high and the empty ones too low, so the real gap may be much wider than r²SCAN's, as it was by 1.5 to 2 eV in our tests of three dioxides.", "r²SCAN can choose the wrong magnetic order, or give one to a crystal that really has none."], "caution": "The crystal's structure or ground state is in some doubt; see the notes after the results.", "values": {"band_gap_eV": 2.1, "gap_type": "indirect", "valence_top_at": "A", "conduction_bottom_at": "H", "least_direct_gap_eV": 2.36, "least_direct_gap_at": "H", "band_gap_with_spin_orbit_eV": null}, "structure": {"cell": {"a": 6.132, "c": 7.545}, "sites": [["Rb", "1a", 0, 0, 0], ["Rb", "1b", "1/3", "2/3", 0.3291], ["Rb", "1c", "2/3", "1/3", 0.652], ["Bi", "1a", 0, 0, 0.509], ["Pu", "1b", "1/3", "2/3", 0.8277], ["Pu", "1c", "2/3", "1/3", 0.1501], ["O", "3d", 0.172, 0.828, 0.6714], ["O", "3d", 0.5056, 0.4944, 0.9954], ["O", "3d", 0.8168, 0.1832, 0.3018]], "relaxed_in": "r²SCAN", "starting_structure": "a calculated one from the Alexandria database"}, "ground_state": {"method": "r²SCAN", "program": "dft", "energy_above_hull_meV_per_atom": 38, "band_gap_eV": 0.95, "band_gap_with_spin_orbit_eV": 0.78, "magnetic_order": "ferrimagnetic"}, "notes_on_the_results": {"notes": ["Both edges belong to the majority spin.", "HSE06 with spin–orbit coupling isn't set up here for magnets. The change that the coupling makes in r²SCAN would leave a gap of 1.93 eV, but what it does to this partly filled shell there needn't hold in HSE06.", "The remaining notes are on the crystal's structure and ground state.", "The crystal's relaxation began in space group P-3m1 with 15 atoms in the primitive cell, and didn't keep that symmetry.", "The ground state's moments on plutonium are the spins alone, without the orbital moments that spin–orbit coupling brings. The real moments on plutonium, and their order, may be quite different, or they may vanish.", "Against the structure on which the magnetic orders were first compared, the lowest one's relaxation shifts atoms by up to 0.13 Å."]}, "run_times": {"this_property": ["HSE06 single point with band energies, 2 runs (15 atoms, 36 k-points, bands at 4 k-points, spin-polarised): 6.9 min each on 16 vCPUs (Intel Xeon).", "PBEsol+U single point, 2 runs (15 atoms, 18 k-points, spin-polarised): 19 to 24 s each on 4 vCPUs (Intel Xeon).", "PBEsol+U search for the lowest filling of the orbitals (15 atoms, 18 k-points, spin-polarised, light settings): 2.1 min on 4 vCPUs (Intel Xeon).", "Together these used 3.9 vCPU-hours."]}}